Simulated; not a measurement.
{"series": "Core levels of the products of the adsorption of the carboxylic acids, RCOOH, on Si(100)-(2×1), with one H on each dimer atom", "what_changes": "the group R", "about": "These values are gathered from the members' own records, and the series may have further members that aren't given here. A pair of members is compared in the methods that have both. The methods disagree on it if two put it in opposite orders, each by more than any stated margin, and it's otherwise too close to tell if one is within that margin. Signs are counted likewise. A percentage is null where the mean size is within the margin. Agreement between methods doesn't show that they're right.", "quantities": [{"quantity": "O 1s binding energy from the clean face's vacuum level, in eV", "methods_and_checks": ["Plane-wave PAW DFT in VASP 6.6.1, as the difference of total energies with and without a core hole, corrected on a surface for the hole's periodic images. Each functional takes the same structure, which r²SCAN+rVV10 in our DFT code relaxed, mostly from a learned potential's proposal. Each element's binding energies are tied to one measured line, so the functionals' agreement on their size shows little, and it's their changes between members that test them. The runs have a frozen core, and on our test molecules r²SCAN's 2p shifts of Al, Si, P and S were on average 6 to 7% larger than all-electron PySCF's, by up to 0.6 eV, and some metals' were off by as large a share or more. A small shift whose initial- and final-state parts nearly cancel can be off by a larger one. A member with unlike atoms of an element gives the sort that its note names. Unless the quantity names an element, that atom can be of another element from one member to the next, as the one that binds comes first. Outside metals each face has its own zero, its vacuum level, so a change of binding energy between faces includes that of their potentials, and spectra wouldn't show it as it stands. Members can differ in their site and coverage, and their own records have the known errors."], "members": [{"member": "HCOOH", "note": "1s of O in CH3O2, bonded to C, and to Si of the surface", "r²SCAN": 536.49, "HSE06": 536.43, "PBEsol": 536.53}, {"member": "AcOH", "note": "1s of O in C2H4O2, bonded to C, and to Si of the surface", "r²SCAN": 536.41, "HSE06": 536.35, "PBEsol": 536.48}, {"member": "EtCOOH", "note": "1s of O in C3H6O2, bonded to C, and to Si of the surface", "r²SCAN": 536.37, "HSE06": 536.3, "PBEsol": 536.43}, {"member": "CF3COOH", "note": "1s of O in C2HF3O2, bonded to C, and to Si of the surface", "r²SCAN": 536.78, "HSE06": 536.72, "PBEsol": 536.8}], "agreement": {"margin": 0.1, "all methods": {"on_each_member's_sign": {"agree": 4, "disagree": 0}, "on_each_pair's_order": {"agree": 3, "disagree": 0, "too_close_to_tell": 3}}, "HSE06 against r²SCAN": {"on_each_member's_sign": {"agree": 4, "disagree": 0}, "on_each_pair's_order": {"agree": 4, "disagree": 0, "too_close_to_tell": 2}, "mean_difference": -0.0625, "mean_absolute_difference_as_percent_of_the_mean_size": 0.0, "mean_absolute_difference_in_changes_between_members_as_percent_of_their_mean_size": 2.3}, "PBEsol against r²SCAN": {"on_each_member's_sign": {"agree": 4, "disagree": 0}, "on_each_pair's_order": {"agree": 3, "disagree": 0, "too_close_to_tell": 3}, "mean_difference": 0.0475, "mean_absolute_difference_as_percent_of_the_mean_size": 0.0, "mean_absolute_difference_in_changes_between_members_as_percent_of_their_mean_size": 13.0}}}, {"quantity": "shift of the named atom's line from the free molecule's, in eV", "methods_and_checks": ["Plane-wave PAW DFT in VASP 6.6.1, as the difference of total energies with and without a core hole, corrected on a surface for the hole's periodic images. Each functional takes the same structure, which r²SCAN+rVV10 in our DFT code relaxed, mostly from a learned potential's proposal. Each element's binding energies are tied to one measured line, so the functionals' agreement on their size shows little, and it's their changes between members that test them. The runs have a frozen core, and on our test molecules r²SCAN's 2p shifts of Al, Si, P and S were on average 6 to 7% larger than all-electron PySCF's, by up to 0.6 eV, and some metals' were off by as large a share or more. A small shift whose initial- and final-state parts nearly cancel can be off by a larger one. A member with unlike atoms of an element gives the sort that its note names. Unless the quantity names an element, that atom can be of another element from one member to the next, as the one that binds comes first. Outside metals each face has its own zero, its vacuum level, so a change of binding energy between faces includes that of their potentials, and spectra wouldn't show it as it stands. Members can differ in their site and coverage, and their own records have the known errors."], "members": [{"member": "HCOOH", "note": "1s of O in CH3O2, bonded to C, and to Si of the surface; counted from free HCOOH's O bonded to C", "HSE06": -2.44, "PBEsol": -2.44}, {"member": "AcOH", "note": "1s of O in C2H4O2, bonded to C, and to Si of the surface; counted from free AcOH's O bonded to C", "HSE06": -1.85}, {"member": "EtCOOH", "note": "1s of O in C3H6O2, bonded to C, and to Si of the surface; counted from free EtCOOH's O bonded to C", "HSE06": -1.76}, {"member": "CF3COOH", "note": "1s of O in C2HF3O2, bonded to C, and to Si of the surface; counted from free CF3COOH's O bonded to C", "HSE06": -2.77, "PBEsol": -2.68}]}, {"quantity": "C 1s binding energy from the clean face's vacuum level, in eV", "methods_and_checks": ["Plane-wave PAW DFT in VASP 6.6.1, as the difference of total energies with and without a core hole, corrected on a surface for the hole's periodic images. Each functional takes the same structure, which r²SCAN+rVV10 in our DFT code relaxed, mostly from a learned potential's proposal. Each element's binding energies are tied to one measured line, so the functionals' agreement on their size shows little, and it's their changes between members that test them. The runs have a frozen core, and on our test molecules r²SCAN's 2p shifts of Al, Si, P and S were on average 6 to 7% larger than all-electron PySCF's, by up to 0.6 eV, and some metals' were off by as large a share or more. A small shift whose initial- and final-state parts nearly cancel can be off by a larger one. A member with unlike atoms of an element gives the sort that its note names. Unless the quantity names an element, that atom can be of another element from one member to the next, as the one that binds comes first. Outside metals each face has its own zero, its vacuum level, so a change of binding energy between faces includes that of their potentials, and spectra wouldn't show it as it stands. Members can differ in their site and coverage, and their own records have the known errors."], "members": [{"member": "HCOOH", "note": "1s of C in CH3O2, bonded to 2 H and 2 O", "r²SCAN": 292.6, "HSE06": 292.64, "PBEsol": 292.45}, {"member": "AcOH", "note": "1s of C in C2H4O2, bonded to 2 O and C, and to Si of the surface", "r²SCAN": 291.98, "HSE06": 292.06, "PBEsol": 292.0}, {"member": "EtCOOH", "note": "1s of C in C3H6O2, bonded to 2 O and C, and to Si of the surface", "r²SCAN": 291.83, "HSE06": 291.92, "PBEsol": 291.86}, {"member": "CF3COOH", "note": "1s of C in C2HF3O2, bonded to 2 O and C, and to Si of the surface", "r²SCAN": 292.52, "HSE06": 292.62, "PBEsol": 292.48}], "agreement": {"margin": 0.1, "all methods": {"on_each_member's_sign": {"agree": 4, "disagree": 0}, "on_each_pair's_order": {"agree": 5, "disagree": 0, "too_close_to_tell": 1}}, "HSE06 against r²SCAN": {"on_each_member's_sign": {"agree": 4, "disagree": 0}, "on_each_pair's_order": {"agree": 5, "disagree": 0, "too_close_to_tell": 1}, "mean_difference": 0.0775, "mean_absolute_difference_as_percent_of_the_mean_size": 0.0, "mean_absolute_difference_in_changes_between_members_as_percent_of_their_mean_size": 6.7}, "PBEsol against r²SCAN": {"on_each_member's_sign": {"agree": 4, "disagree": 0}, "on_each_pair's_order": {"agree": 5, "disagree": 0, "too_close_to_tell": 1}, "mean_difference": -0.035, "mean_absolute_difference_as_percent_of_the_mean_size": 0.0, "mean_absolute_difference_in_changes_between_members_as_percent_of_their_mean_size": 21.1}}}, {"quantity": "shift from the substrate's own line, of a surface atom that the species has changed, in eV", "methods_and_checks": ["Plane-wave PAW DFT in VASP 6.6.1, as the difference of total energies with and without a core hole, corrected on a surface for the hole's periodic images. Each functional takes the same structure, which r²SCAN+rVV10 in our DFT code relaxed, mostly from a learned potential's proposal. Each element's binding energies are tied to one measured line, so the functionals' agreement on their size shows little, and it's their changes between members that test them. The runs have a frozen core, and on our test molecules r²SCAN's 2p shifts of Al, Si, P and S were on average 6 to 7% larger than all-electron PySCF's, by up to 0.6 eV, and some metals' were off by as large a share or more. A small shift whose initial- and final-state parts nearly cancel can be off by a larger one. A member with unlike atoms of an element gives the sort that its note names. Unless the quantity names an element, that atom can be of another element from one member to the next, as the one that binds comes first. Outside metals each face has its own zero, its vacuum level, so a change of binding energy between faces includes that of their potentials, and spectra wouldn't show it as it stands. Members can differ in their site and coverage, and their own records have the known errors."], "members": [{"member": "HCOOH", "note": "2p3/2 of surface Si bonded to 3 Si, and to O of the species", "r²SCAN": 0.88, "HSE06": 0.89, "PBEsol": 0.79}, {"member": "AcOH", "note": "2p3/2 of surface Si bonded to H and 2 Si, and to O of the species", "r²SCAN": 1.15, "HSE06": 1.13, "PBEsol": 1.01}, {"member": "EtCOOH", "note": "2p3/2 of surface Si bonded to H and 2 Si, and to O of the species", "r²SCAN": 1.15, "HSE06": 1.13, "PBEsol": 1.0}, {"member": "CF3COOH", "note": "2p3/2 of surface Si bonded to H and 2 Si, and to O of the species", "r²SCAN": 1.25, "HSE06": 1.24, "PBEsol": 1.1}], "agreement": {"margin": 0.1, "all methods": {"on_each_member's_sign": {"agree": 4, "disagree": 0}, "on_each_pair's_order": {"agree": 3, "disagree": 0, "too_close_to_tell": 3}}, "HSE06 against r²SCAN": {"on_each_member's_sign": {"agree": 4, "disagree": 0}, "on_each_pair's_order": {"agree": 3, "disagree": 0, "too_close_to_tell": 3}, "mean_difference": -0.01, "mean_absolute_difference_as_percent_of_the_mean_size": 1.4, "mean_absolute_difference_in_changes_between_members_as_percent_of_their_mean_size": 9.0}, "PBEsol against r²SCAN": {"on_each_member's_sign": {"agree": 4, "disagree": 0}, "on_each_pair's_order": {"agree": 3, "disagree": 0, "too_close_to_tell": 3}, "mean_difference": -0.132, "mean_absolute_difference_as_percent_of_the_mean_size": 12.0, "mean_absolute_difference_in_changes_between_members_as_percent_of_their_mean_size": 17.1}}}]}